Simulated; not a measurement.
{"molecule": "GaCl2(OPh)", "what": "The cross section and rate for the ionisation of dichloro(phenoxo)gallium by electrons, with its polarisability, in the gas", "formula": "C6H5Cl2GaO", "ligands": {"OPh": "phenoxo"}, "about": "Each species is calculated as one molecule in vacuum, in its lowest form found. Molecules are chosen to fill series, and some have never been made.", "series": ["The ions of MCl2(OPh), in the gas", "The ions of GaCl2X, in the gas"], "method": {"structure": "The lowest form found of the neutral, a singlet, from starts that the learned potential OrbMol-v2 proposed. It was relaxed in ωB97X-D3(BJ), in PySCF.", "cross_section": "The binary-encounter-Bethe (BEB) model of Kim and Rudd (Phys. Rev. A 50, 3954), a formula with no fitted constant, on the binding and kinetic energies of Hartree–Fock orbitals from PySCF 2.15.1. Those are in def2-TZVP. The level with the largest share (98%) of the orbital that ωB97X-D3(BJ)'s ion lacks is moved to ωB97M-V's vertical ionisation energy, as is any that lies above that, and the others keep Hartree–Fock's energies, which are often too deep. The rates depend strongly on those levels, so they're rougher than the peak. It's the total over all the ions that a collision gives, but leaves out excitation followed by autoionisation. Orbitals of like energies are listed together. Atoms beyond Ne have that basis uncontracted, and SBKJC core potentials, after Huo and Kim (Chem. Phys. Lett. 319, 576). Ionisation from those cores is left out.", "on_G₀W₀'s_levels": "The same sum, on ωB97X-D3(BJ)'s orbitals in that basis, with their binding energies from PySCF's G₀W₀ (density-fitted, by analytic continuation), and with no level moved. Each estimates a band of the photoelectron spectrum, without spin–orbit coupling, though beyond about 20 eV a real band often breaks up into satellites. Levels that DFT puts deeper than 40 eV only keep DFT's energies, and are marked so. A level's make-up is Löwdin's, in the free atoms' orbitals.", "dipole_and_polarisability": "ωB97M-V without its VV10 term, in PySCF, with all electrons in x2c-TZVPPall and diffuse functions. The polarisability is the electronic part alone, from the dipole in small static fields."}, "checks_against_measurements": ["On 13 measured peak cross sections of main-group molecules (etchants, CO2 and halides of Si, Ga, Ge and Sn), BEB on Hartree–Fock's levels is off by a mean of 1.54 Å² (20.6%), and it misses the limits that were set beforehand (20% in values, 50% in their differences, and 85% of those with the right sign). Its mean signed error is -9.8%, and its largest is 3.71 Å². Its differences between related molecules are 38% off, and 10 of the 11 that are clearly not zero have the right sign. On those 13, BEB on G₀W₀'s levels is off by 22.7%, and misses the limits too. On 7 more (alcohols, oxides of nitrogen and C2H2), which are too few to judge, the two are off by 12.5% and 20.6%, or 16.1% and 19.5% with a rough value for SiMe4.", "The rates, and the cross sections away from the peak, aren't checked.", "On 240 measured photoelectron bands up to 20 eV, of 50 small closed-shell molecules with no metal (matched in order), G₀W₀ is off by a mean of 0.24 eV (1.6%) and at most 1.0 eV, which passes the limit of 3% that was set beforehand. On 58 measured first bands of closed shells, many with heavy atoms, G₀W₀ is off by a mean of 0.15 eV (1.3%) and at most 0.5 eV, which passes the limit of 3% that was set beforehand. Radicals' aren't checked.", "On 16 measured polarisabilities (of hydrides, halides, three metallocenes and OsO4), ωB97M-V is off by a mean of 0.31 Å³ (3.6%), which passes the limit of 6% that was set beforehand, as do its trends. It had no case like this one, so this counts as unchecked."], "vertical_ionisation_energy_eV": {"ωB97M-V": 8.66, "PBE0-D3(BJ)": 8.6, "r²SCAN-D4": 8.54, "B2GP-PLYP-D3(BJ)": 8.73}, "Hartree–Fock_orbitals_[binding_eV,kinetic_eV,electrons]": [[8.8, 33.9, 2, "moved to the ionisation energy"], [9.4, 28.1, 2], [12.9, 25.8, 4], [12.9, 43.3, 2], [13.3, 31.5, 4], [13.6, 25.7, 2], [14.2, 34.4, 4], [14.5, 46.3, 2], [15.8, 33.2, 2], [16.1, 32.5, 2], [16.4, 40.3, 2], [17.0, 36.8, 2], [17.8, 41.7, 2], [18.4, 36.4, 2], [19.6, 37.6, 2], [22.3, 44.9, 2], [22.9, 39.1, 2], [27.3, 48.5, 2], [27.8, 42.2, 2], [29.6, 31.5, 4], [31.2, 44.9, 2], [34.2, 338.5, 10], [37.7, 91.1, 2], [125.3, 166.7, 6], [181.3, 88.5, 2], [306.2, 435.9, 12], [560.1, 794.4, 2]], "BEB_cross_section_Å²": {"10 eV": 0.341, "12 eV": 1.04, "15 eV": 2.85, "20 eV": 7.32, "30 eV": 14.0, "50 eV": 20.0, "70 eV": 21.4, "100 eV": 21.1, "200 eV": 17.0, "500 eV": 10.2, "1000 eV": 6.3}, "its_peak": {"eV": 78, "Å²": 21.5}, "BEB_rate_coefficient_for_Maxwellian_electrons_m³_per_s": {"kT = 2 eV": {"value": 5.8e-16, "with_the_methods'_highest_and_lowest_ionisation_energies": [5.7e-16, 6.1e-16]}, "kT = 3 eV": {"value": 4.3e-15, "with_the_methods'_highest_and_lowest_ionisation_energies": [4.2e-15, 4.4e-15]}, "kT = 5 eV": {"value": 2.7e-14, "with_the_methods'_highest_and_lowest_ionisation_energies": [2.7e-14, 2.7e-14]}, "kT = 10 eV": {"value": 1.4e-13, "with_the_methods'_highest_and_lowest_ionisation_energies": [1.4e-13, 1.4e-13]}}, "on_G₀W₀'s_levels": {"G₀W₀_levels_[binding_eV,kinetic_eV,electrons,make-up]": [[8.8, 38.5, 2, "81% C 2p"], [9.4, 30.1, 2, "98% C 2p"], [11.5, 53.7, 2, "45% O 2p, 28% C 2p"], [12.2, 26.4, 4, "98% Cl 3p"], [12.3, 33.7, 2, "75% Cl 3p"], [12.4, 35.1, 2, "39% C 2p, 36% Cl 3p"], [12.7, 32.3, 2, "40% Cl 3p, 35% C 2p"], [12.9, 38.5, 4, "48% C 2p"], [13.4, 31.2, 2, "71% Cl 3p"], [14.3, 35.5, 2, "38% C 2p, 26% O 2p"], [14.7, 33.0, 2, "68% C 2p, 23% H 1s"], [14.9, 38.6, 2, "50% C 2p"], [15.5, 36.1, 2, "30% C 2p, 23% Cl 3p"], [15.8, 41.7, 2, "73% C 2p"], [16.7, 35.0, 2, "39% C 2p, 20% H 1s"], [17.7, 38.5, 2, "42% C 2p, 23% O 2p"], [19.6, 47.2, 2, "42% C 2p, 26% C 2s"], [20.1, 40.0, 2, "51% C 2p, 28% C 2s"], [23.3, 54.3, 2, "52% C 2s, 28% C 2p"], [23.7, 43.1, 2, "59% C 2s, 27% C 2p"], [25.0, 96.1, 2, "66% Cl 3s, 21% Ga 3d"], [25.5, 107.5, 2, "61% Cl 3s, 25% Ga 3d"], [26.6, 146.7, 2, "40% C 2s, 32% Ga 3d"], [27.5, 224.9, 2, "59% Ga 3d, 27% C 2s"], [28.1, 265.0, 4, "76% Ga 3d"], [28.1, 353.0, 4, "100% Ga 3d"], [31.7, 78.4, 2, "60% O 2s"], [107.2, 165.5, 6, "100% Ga 3p", "DFT's"], [158.0, 87.8, 2, "99% Ga 3s", "DFT's"], [280.1, 435.4, 12, "99% C 1s", "DFT's"], [523.7, 793.8, 2, "100% O 1s", "DFT's"]], "BEB_cross_section_Å²": {"10 eV": 0.29, "12 eV": 0.979, "15 eV": 3.57, "20 eV": 8.89, "30 eV": 16.4, "50 eV": 22.7, "70 eV": 24.0, "100 eV": 23.5, "200 eV": 18.9, "500 eV": 11.4, "1000 eV": 7.03}, "its_peak": {"eV": 75, "Å²": 24.1}, "BEB_rate_coefficient_for_Maxwellian_electrons_m³_per_s": {"kT = 2 eV": 6.4e-16, "kT = 3 eV": 5e-15, "kT = 5 eV": 3.2e-14, "kT = 10 eV": 1.7e-13}, "agreement": "Its first level, at 8.76 eV, is 1% above ωB97M-V's vertical ionisation energy. Its peak is 12% above that on Hartree–Fock's levels, and its rate at kT = 3 eV is 17% above theirs."}, "in_ωB97M-V": {"dipole_moment_D": 1.04, "mean_polarisability_Å³": 18.9}, "atoms_in_ωB97X-D3(BJ)_Å": "Ga 0.000 0.000 0.000; Cl 1.362 1.262 -0.992; Cl 0.667 -1.510 1.315; C -2.744 -1.874 0.059; C -3.806 -2.616 0.579; C -4.857 -1.979 1.239; C -4.839 -0.589 1.379; C -3.781 0.161 0.868; C -2.730 -0.484 0.208; O -1.718 0.284 -0.317; H -1.925 -2.373 -0.468; H -3.809 -3.704 0.461; H -5.689 -2.563 1.643; H -5.659 -0.080 1.894; H -3.754 1.249 0.967", "run_times": ["ωB97X-D3(BJ) relaxations of a neutral species, with its vibrations, and its single points in four functionals and with spin–orbit coupling, and its ions at that structure, its Hartree–Fock orbitals and its dipole in small fields, in PySCF (15 atoms): 1,156 s on 8 vCPUs (AMD EPYC).", "ωB97X-D3(BJ) single points of a neutral and its cation, with the neutral's Hartree–Fock orbitals and G0W0 levels, in PySCF (15 atoms): 197 s on 8 vCPUs (Intel Xeon)."]}